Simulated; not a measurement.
{"formula": "BaIn2O4", "space_group": "P2_1/c", "property": "electric field gradients and quadrupole couplings", "method": {"name": "r²SCAN", "program": "dft", "known_error": "In our tests on 74 crystals, 83 quadrupole couplings of various elements lay typically 10% from the measured ones, and within 25% four times in five, though small ones can be far off."}, "notes": ["The gradients are for atoms at rest. Vzz is the tensor's principal value of largest size. A coupling is the size of eQVzz/h, for the isotope's tabulated quadrupole moment Q (Stone, IAEA, INDC(NDS)-0833, 2021). A site's number counts its element's sites in the structure's order.", "Spin–orbit coupling is left out, which can move the gradients at and beside In. In our tests it moved some heavy elements' by next to nothing, and Bi's in Bi₂Se₃ by over half.", "The remaining notes are on the crystal's structure and ground state.", "The gap of an oxide of Zn, Cd, In or tetravalent Sn in r²SCAN is often half the real one."], "caution": "Some of these results are doubtful; see the notes after them.", "values": {"sites": {"Ba1": {"Vzz_1e21_V_per_m2": 16.1, "asymmetry": 0.42, "isotope": "137Ba", "quadrupole_coupling_size_MHz": 92.1, "highest_NQR_line_MHz": 47.4}, "Ba2": {"Vzz_1e21_V_per_m2": 12.0, "asymmetry": 0.17, "isotope": "137Ba", "quadrupole_coupling_size_MHz": 68.3, "highest_NQR_line_MHz": 34.3}, "In1": {"Vzz_1e21_V_per_m2": 7.48, "asymmetry": 0.42, "Vzz_axis": "towards a neighbouring O", "isotope": "115In", "quadrupole_coupling_size_MHz": 140, "highest_NQR_line_MHz": 22.9}, "In2": {"Vzz_1e21_V_per_m2": -6.98, "asymmetry": 0.22, "Vzz_axis": "towards a neighbouring O", "isotope": "115In", "quadrupole_coupling_size_MHz": 130, "highest_NQR_line_MHz": 21.6}, "In3": {"Vzz_1e21_V_per_m2": 10.6, "asymmetry": 0.2, "Vzz_axis": "towards a neighbouring O", "isotope": "115In", "quadrupole_coupling_size_MHz": 198, "highest_NQR_line_MHz": 32.9}, "In4": {"Vzz_1e21_V_per_m2": -12.0, "asymmetry": 0.51, "Vzz_axis": "towards a neighbouring O", "isotope": "115In", "quadrupole_coupling_size_MHz": 225, "highest_NQR_line_MHz": 36.6}, "O1": {"Vzz_1e21_V_per_m2": 7.46, "asymmetry": 0.04, "isotope": "17O", "quadrupole_coupling_size_MHz": 4.62, "highest_NQR_line_MHz": 1.38}, "O2": {"Vzz_1e21_V_per_m2": 7.58, "asymmetry": 0.11, "isotope": "17O", "quadrupole_coupling_size_MHz": 4.69, "highest_NQR_line_MHz": 1.4}, "O3": {"Vzz_1e21_V_per_m2": -5.7, "asymmetry": 0.61, "isotope": "17O", "quadrupole_coupling_size_MHz": 3.53, "highest_NQR_line_MHz": 0.995}, "O4": {"Vzz_1e21_V_per_m2": -6.63, "asymmetry": 0.59, "isotope": "17O", "quadrupole_coupling_size_MHz": 4.1, "highest_NQR_line_MHz": 1.16}, "O5": {"Vzz_1e21_V_per_m2": 7.2, "asymmetry": 0.86, "isotope": "17O", "quadrupole_coupling_size_MHz": 4.46, "highest_NQR_line_MHz": 1.21}, "O6": {"Vzz_1e21_V_per_m2": -6.7, "asymmetry": 0.55, "isotope": "17O", "quadrupole_coupling_size_MHz": 4.15, "highest_NQR_line_MHz": 1.18}, "O7": {"Vzz_1e21_V_per_m2": -3.76, "asymmetry": 0.12, "isotope": "17O", "quadrupole_coupling_size_MHz": 2.33, "highest_NQR_line_MHz": 0.697}, "O8": {"Vzz_1e21_V_per_m2": -5.32, "asymmetry": 0.58, "isotope": "17O", "quadrupole_coupling_size_MHz": 3.3, "highest_NQR_line_MHz": 0.935}}}, "structure": {"cell": {"a": 10.424, "b": 5.847, "c": 14.478, "beta": 110.06}, "sites": [["Ba", "4e", 0.0799, 0.2438, 0.4384], ["Ba", "4e", 0.2461, 0.7436, 0.3092], ["In", "4e", 0.0821, 0.2433, 0.1864], ["In", "4e", 0.2729, 0.7496, 0.5701], ["In", "4e", 0.3784, 0.2457, 0.6929], ["In", "4e", 0.4445, 0.2462, 0.4462], ["O", "4e", 0.0089, 0.0175, 0.2677], ["O", "4e", 0.0914, 0.6948, 0.4463], ["O", "4e", 0.1881, 0.0419, 0.6149], ["O", "4e", 0.2155, 0.5069, 0.6543], ["O", "4e", 0.2833, 0.2025, 0.8168], ["O", "4e", 0.367, 0.5755, 0.9803], ["O", "4e", 0.419, 0.0523, 0.065], ["O", "4e", 0.4614, 0.5958, 0.1917]], "relaxed_in": "r²SCAN", "starting_structure": "a calculated one from the Materials Project"}, "ground_state": {"method": "r²SCAN", "program": "dft", "energy_above_hull_meV_per_atom": 20, "magnetic_order": "none"}, "notes_on_the_results": {"notes": ["By Löwdin's projections, In1's p orbital along the axis of Vzz holds 0.41 electrons, and the two across it 0.42 each on average; In3's p orbital along the axis of Vzz holds 0.38 electrons, and the two across it 0.39 each on average; In4's p orbital along the axis of Vzz holds 0.42 electrons, and the two across it 0.39 each on average. These counts move charge from anions to cations, so they compare only between sites with like neighbours, and to about 0.03 electron. In our tests an imbalance of under 0.2 electron followed the gradient poorly.", "Where the asymmetry is near 1, Vzz's sign and axis say little.", "The remaining notes are on the crystal's structure and ground state.", "The crystal lies 20 meV per atom above another structure of this formula, one from OQMD in space group P2_1/m."]}, "run_times": {"this_property": ["r²SCAN single point with electric field gradients (56 atoms, 48 k-points): 24 s on 16 vCPUs (AMD EPYC).", "r²SCAN single point (56 atoms, 48 k-points): 55 s on 16 vCPUs (AMD EPYC).", "Together these used 21 vCPU-minutes."]}}